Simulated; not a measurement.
{"formula": "Cr2GeC", "space_group": "P6_3/mmc", "property": "relaxed structure and ground state", "method": {"name": "rVV10", "program": "VASP 6.6.1", "in_general": "The crystal is relaxed with density functional theory in VASP, a plane-wave PAW code, using rVV10, a nonlocal van der Waals functional, with spin. DFT starts from a learned potential's guess (PET-MAD or PET-OMat) where that lies near the starting structure, and from the starting structure too where the guess goes far. A few collinear magnetic orders are tried wherever a moment survives, and the relaxation keeps the starting symmetry unless such an order lowers it. All this is at 0 K, for perfectly ordered crystals, without zero-point energy, spin–orbit coupling or a Hubbard U. VASP gives the energies, forces and stresses, and our own optimiser moves the atoms and the cell, with the stress corrected for the finite cutoff.", "caveats": ["This functional's exchange is a GGA's, which makes a magnetic insulator's gap far too narrow, or closes it. In our test rev-vdW-DF2 gave NiCl₂ 1.0 eV, where HSE06 gave 4.2."]}, "notes": ["This functional's exchange is a GGA's, which makes a magnetic insulator's gap far too narrow, or closes it. In our test rev-vdW-DF2 gave NiCl₂ 1.0 eV, where HSE06 gave 4.2."], "structure": {"cell": {"a": 2.971, "c": 12.051}, "sites": [["Cr", "4f", "1/3", "2/3", 0.5858], ["Ge", "2c", "1/3", "2/3", 0.25], ["C", "2a", 0, 0, 0]], "relaxed_in": "rVV10", "starting_structure": "a calculated one from the Materials Project", "before_relaxation": {"space_group": "P6_3/mmc", "cell": {"a": 2.982, "c": 12.217}, "sites": [["Cr", "4f", "1/3", "2/3", 0.5888], ["Ge", "2c", "1/3", "2/3", 0.25], ["C", "2a", 0, 0, 0]]}}, "values": {"volume_Å3_per_atom": 11.52, "density_g_per_cm3": 6.8, "formation_energy_eV_per_atom": 0.006, "band_gap_eV": 0.0, "magnetic_order": "antiferromagnetic", "net_spin_moment_μB_per_formula_unit": 0.0, "largest_atomic_spin_moment_μB": 0.72}, "notes_on_the_results": {"notes": ["Relaxed Cr₂GeC: space group P6_3/mmc, 8 atoms in the primitive cell, 11.52 Å³ per atom, 6.80 g/cm³", "Neighbours: Cr has 3 C at 2.00 Å, 3 Ge at 2.62 Å and 9 Cr (3 at 2.69 and 6 at 2.97 Å). Ge has 6 Cr at 2.62 Å and 6 Ge at 2.97 Å [anticuboctahedron]. C has 6 Cr at 2.00 Å [CCr₆ octahedron, angles 84 to 96°].", "Formation energy: 0.006 eV per atom, from antiferromagnetic bcc Cr (space group Im-3m), Ge (space group Fd-3m) and graphite (space group P6_3/mmc).", "Magnetism: antiferromagnetic, with no net moment. Spins are opposed in 2/3 of the Cr–Cr pairs at 2.69 Å and in 2/3 at 2.97 Å. The spins form alternating (110) layers, 1.5 Å apart. The moments within atomic spheres, whose radii are about 0.4 of each atom's shortest bond and so grow with it, are Cr ±0.72 μB.", "This is the lowest state found from 16 collinear starts. On the structure relaxed from parallel spins, rougher runs with fewer k-points give the states these energies in meV per Cr, by the share of Cr–Cr pairs that are opposed: this order (2/3 at 2.67 Å), −14.2; all at 2.67 Å, −10.1; 1/3 at 2.67 Å (0.5 μB on Cr), −7.5; parallel (0.3 μB on Cr), −1.8; no moments, 0. With each relaxed and with the full k-points, this state lies 17.6 meV per Cr below parallel spins.", "This order strains the crystal by up to 0.3%, which is averaged out in the structure above.", "Band gap (rVV10): none, so it is a metal. The density of states at the Fermi level, averaged over about 0.1 eV, is 0.61 per eV per atom."]}, "run_times": {"this_calculation": ["VASP, rVV10 single point, 17 runs (8 atoms): from 38 s (363 k-points, light settings) to 23 min (300 k-points, spin-polarised, light settings) on 16 vCPUs, summing to 51 min.", "VASP, rVV10 single point, 6 runs (16 atoms, spin-polarised): from 3.6 min (150 k-points, light settings) to 14 min (392 k-points) on 32 vCPUs, summing to 35 min.", "The learned potential PET-OMat, finite-difference Hessian to precondition DFT's relaxation, 6 runs: from 7 s (8 atoms) to 9 s (16 atoms) on 4 vCPUs (Intel Xeon), summing to 45 s.", "VASP, rVV10 relaxation, 5 runs (8 atoms): from 98 s (300 k-points, 4 steps) to 14 min (676 k-points, spin-polarised, 4 steps) on 16 vCPUs, summing to 30 min.", "VASP, rVV10 relaxation (16 atoms, 112 k-points, spin-polarised, 4 steps): 12 min on 32 vCPUs (AMD EPYC).", "VASP, rVV10 single point with band energies (16 atoms, 392 k-points, bands at 140 k-points, spin-polarised): 23 min on 32 vCPUs (AMD EPYC).", "Together these used 59 vCPU-hours."]}}